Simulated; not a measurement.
{"formula": "Ba2SrCa", "space_group": "Cmmm", "property": "relaxed structure and formation energy", "method": {"name": "r²SCAN", "program": "dft", "known_error": "On alloys and other crystals with few anions or none in our tests, it missed measured formation enthalpies by 0.05 eV per atom and volumes by 1.5% on average. Its competing phases and elements may have used any of our builds. Put on one zero, their energies agreed within 0.13 meV per atom in nine of ten, but about one magnetic run in fifty ended in another state."}, "notes": ["A learned potential took the relaxation's first steps, and DFT finished it. No distortion of lower symmetry was looked for, except any that an order of spins or orbitals brings, so the crystal may be unstable against one.", "The hull is built from a list of measured and predicted phases of these elements, in the same method. Most of those were relaxed by a learned potential and then loosely by DFT, which in a few left the potential's cell as it was.", "The states at the Fermi level are averaged over about 0.1 eV.", "The formation energy is relative to bcc Ba, fcc Sr (ferromagnetic in r²SCAN, unlike the real metal; the moments lower that metal by about 8 meV per Sr atom) and fcc Ca."], "caution": "Some of these results are doubtful; see the notes after them.", "values": {"formation_energy_eV_per_atom": 0.01, "energy_above_hull_meV_per_atom": 25, "cohesive_energy_eV_per_atom": 1.98, "band_gap_eV": 0.0, "states_at_fermi_level_per_eV_per_atom": 0.86, "unenhanced_sommerfeld_coefficient_mJ_per_K2_per_mol_of_atoms": 2.02, "density_g_per_cm3": 2.92, "volume_Å3_per_atom": 57.27, "magnetic_order": "antiferromagnetic", "kind_of_order_is_decided_in_this_method": true, "net_moment_μB_per_formula_unit": 0.0, "dimensions_of_bonding": 3, "is_polar": false, "nearest_neighbours_Å": {"Ba–Ca": 4.16, "Sr–Sr": 4.18}, "neighbours": {"Ba": "4 Ca (2 at 4.16 and 2 at 4.60 Å), 4 Ba at 4.18 Å and 4 Sr (2 at 4.36 and 2 at 4.79 Å)", "Sr": "4 Sr at 4.18 Å and 8 Ba (4 at 4.36 and 4 at 4.79 Å)", "Ca": "8 Ba (4 at 4.16 and 4 at 4.60 Å) and 4 Ca at 4.18 Å"}, "lowest_mixture_of_other_formulas": [{"formula": "Ba13Sr2", "space_group": "P-1", "share_of_atoms": 0.577, "formation_energy_eV_per_atom": -0.022, "structure_is_from": "Alexandria"}, {"formula": "Sr2Ca", "space_group": "P-3m1", "share_of_atoms": 0.26, "formation_energy_eV_per_atom": -0.01, "structure_is_from": "our own calculations"}, {"formula": "Ca", "share_of_atoms": 0.164}], "energy_above_that_mixture_meV_per_atom": 25}, "structure": {"cell": {"a": 5.2, "b": 6.537, "c": 13.479}, "sites": [["Ba", "4k", 0, 0, 0.2595], ["Sr", "2b", 0.5, 0, 0], ["Ca", "2c", 0.5, 0, 0.5]], "relaxed_in": "r²SCAN", "before_relaxation": {"source": "a calculated one from the Alexandria database", "space_group": "Cmmm", "cell": {"a": 4.977, "b": 6.657, "c": 13.261}, "sites": [["Ba", "4k", 0, 0, 0.2587], ["Sr", "2b", 0.5, 0, 0], ["Ca", "2c", 0.5, 0, 0.5]]}}, "notes_on_the_results": {"notes": ["Another structure of this formula, one from OQMD in space group F-43m, lies 6 meV per atom above the crystal.", "Only some starts reach its moments, and DFT often gives such a metal moments that the real one lacks, so this one's may not be real."]}, "run_times": {"relaxation_and_ground_state": ["The learned potential PET-MAD, first guess at the structure, which DFT may not use (4 atoms): 9 s on 4 vCPUs (AMD EPYC).", "r²SCAN single point, 10 runs: from 9 s (4 atoms, 192 k-points, light settings) to 78 s (8 atoms, 108 k-points, spin-polarised, light settings) on 4 vCPUs (Intel Xeon), summing to 6.3 min.", "r²SCAN single point (8 atoms, 96 k-points, spin-polarised, light settings): 31 s on 16 vCPUs (Intel Xeon).", "r²SCAN relaxation (4 atoms, 216 k-points, 6 steps): 27 s on 4 vCPUs (Intel Xeon).", "r²SCAN relaxation, 3 runs: from 21 s (4 atoms, 1,024 k-points, 5 steps) to 57 s (8 atoms, 200 k-points, spin-polarised, 5 steps) on 16 vCPUs, summing to 1.8 min.", "r²SCAN single point with band energies (8 atoms, 200 k-points, bands at 114 k-points, spin-polarised): 32 s on 16 vCPUs (Intel Xeon).", "Together these used 73 vCPU-minutes."]}}